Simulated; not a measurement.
{"formula": "LaTaO4", "space_group": "Pbca", "property": "phonon spectrum", "method": {"name": "harmonic phonons by finite displacements in r²SCAN", "program": "Our DFT code for the forces and phonopy 4.13 for the interpolation, with our own scripts for the force constants and sums", "known_error": "In our tests of r²SCAN, 11 of 136 crystals with a measured structure had an imaginary mode, and in 7 crystals whose lowest mode was at 20i to 73i cm⁻¹, VASP's lay within 9 cm⁻¹ of it."}, "notes": ["The force constants are from frozen waves at 8 distinct wavevectors, on a superlattice that is at least 15 Å across.", "The LO–TO splitting is from Born charges and ε∞ found by perturbation theory in our DFT code with r²SCAN.", "The zone's boundary is listed only where a wave doubles the cell.", "The dispersion's lines are in the reciprocal axes of the conventional cell, and run from Γ up to the wave that doubles the primitive cell. A point with * is interpolated, which is least sure for the lowest branches, and can make a real mode imaginary. At ζ = 0 the longitudinal modes have their shift for that direction. Only the lowest and the highest modes are listed, and … stands for the rest.", "A negative frequency is an imaginary one.", "Wavevectors q are in the reciprocal axes of the conventional cell.", "The values leave out spin–orbit coupling.", "The remaining notes are on the crystal's structure and ground state.", "A real form can lie above another if it is made at high pressure or temperature. DFT can also misrank two forms, as r²SCAN puts rutile above anatase, and hcp Co above bcc.", "In a wide-gap oxide of Ti, V, Nb, Ta, Mo or W, the gap in r²SCAN is typically 0 to 15% below the measured edge of absorption, by our tests."], "caution": "Some of these results are doubtful; see the notes after them.", "structure": {"cell": {"a": 7.523, "b": 7.962, "c": 11.1}, "sites": [["La", "8c", 0.247, 0.1275, 0.0262], ["Ta", "8c", 0.0003, 0.6156, 0.7503], ["O", "8c", 0.0021, 0.1265, 0.2472], ["O", "8c", 0.07, 0.122, 0.5801], ["O", "8c", 0.0685, 0.6266, 0.5793], ["O", "8c", 0.2499, 0.126, 0.8067]], "relaxed_in": "r²SCAN", "starting_structure": "a calculated one from the Materials Project"}, "values": {"has_imaginary_modes": true, "most_imaginary_frequency_cm-1": -89, "most_imaginary_at": "Γ", "highest_frequency_cm-1": 914, "optical_frequencies_at_gamma_cm-1": [-89, -88, 8, 11, 17, 37, 42, 51, 53, 55, 57, 60, 78, 80, 80, 82, 86, 89, 89, 92, 103, 106, 112, 112, 112, 114, 116, 116, 121, 122, 125, 135, 148, 148, 164, 165, 166, 170, 177, 178, 178, 185, 186, 190, 190, 190, 194, 194, 202, 204, 206, 217, 225, 229, 232, 234, 234, 249, 249, 251, 259, 270, 276, 277, 284, 285, 287, 287, 289, 293, 294, 296, 298, 299, 301, 314, 317, 318, 321, 324, 329, 333, 334, 334, 336, 354, 364, 365, 374, 377, 386, 386, 386, 401, 401, 402, 410, 412, 414, 414, 419, 435, 450, 457, 473, 486, 494, 498, 501, 501, 510, 520, 531, 536, 549, 560, 565, 575, 577, 579, 581, 582, 593, 594, 594, 594, 605, 605, 607, 614, 659, 659, 687, 704, 720, 855, 858, 877, 877, 914, 914], "frequencies_at_zone_boundary_cm-1": {"q = (0, 0, 1/2)": [-84, -84, 17, 17, 35, 35, 46, 46, 51, 51, 58, 58, 68, 68, 69, 69, 69, 69, 84, 84, 88, 88, 95, 95, 104, 104, 112, 112, 113, 113, 119, 119, 120, 120, 148, 148, 151, 151, 166, 166, 173, 173, 174, 174, 189, 189, 197, 197, 198, 198, 200, 200, 208, 208, 219, 219, 224, 224, 237, 237, 248, 248, 275, 275, 278, 278, 281, 281, 284, 284, 288, 288, 293, 293, 297, 297, 300, 300, 307, 307, 308, 308, 318, 318, 326, 326, 349, 349, 356, 356, 369, 369, 379, 379, 383, 383, 411, 411, 412, 412, 427, 427, 439, 439, 461, 461, 479, 479, 487, 487, 494, 494, 515, 515, 524, 524, 538, 538, 563, 563, 578, 578, 581, 581, 594, 594, 596, 596, 605, 605, 606, 606, 659, 659, 693, 693, 717, 717, 856, 856, 877, 877, 914, 914], "q = (0, 1/2, 0)": [-34, -34, 32, 32, 36, 36, 42, 42, 76, 76, 76, 76, 80, 80, 88, 88, 98, 98, 99, 99, 109, 109, 112, 112, 114, 114, 114, 114, 127, 127, 130, 130, 137, 137, 152, 152, 154, 154, 158, 158, 161, 161, 168, 168, 173, 173, 177, 177, 198, 198, 219, 219, 223, 223, 233, 233, 248, 248, 250, 250, 252, 252, 259, 259, 261, 261, 263, 263, 263, 263, 265, 265, 273, 273, 283, 283, 297, 297, 324, 324, 334, 334, 337, 337, 357, 357, 365, 365, 370, 370, 374, 374, 383, 383, 385, 385, 394, 394, 399, 399, 409, 409, 446, 446, 466, 466, 470, 470, 479, 479, 485, 485, 512, 512, 519, 519, 554, 554, 574, 574, 588, 588, 599, 599, 600, 600, 606, 606, 630, 630, 638, 638, 640, 640, 654, 654, 818, 818, 846, 846, 884, 884, 886, 886], "q = (1/2, 1/2, 0)": [24, 24, 24, 24, 68, 68, 68, 68, 72, 72, 72, 72, 86, 86, 86, 86, 95, 95, 95, 95, 99, 99, 99, 99, 131, 131, 131, 131, 144, 144, 144, 144, 147, 147, 147, 147, 158, 158, 158, 158, 174, 174, 174, 174, 191, 191, 191, 191, 197, 197, 197, 197, 204, 204, 204, 204, 231, 231, 231, 231, 245, 245, 245, 245, 255, 255, 255, 255, 264, 264, 264, 264, 318, 318, 318, 318, 327, 327, 327, 327, 336, 336, 336, 336, 348, 348, 348, 348, 365, 365, 365, 365, 385, 385, 385, 385, 411, 411, 411, 411, 435, 435, 435, 435, 463, 463, 463, 463, 473, 473, 473, 473, 518, 518, 518, 518, 563, 563, 563, 563, 605, 605, 605, 605, 621, 621, 621, 621, 634, 634, 634, 634, 636, 636, 636, 636, 855, 855, 855, 855, 865, 865, 865, 865], "q = (1/2, 0, 0)": [24, 24, 29, 29, 47, 47, 47, 47, 62, 62, 67, 67, 76, 76, 77, 77, 84, 84, 92, 92, 95, 95, 103, 103, 106, 106, 120, 120, 121, 121, 121, 121, 137, 137, 142, 142, 162, 162, 165, 165, 169, 169, 174, 174, 180, 180, 187, 187, 204, 204, 204, 204, 224, 224, 233, 233, 235, 235, 235, 235, 237, 237, 243, 243, 262, 262, 265, 265, 273, 273, 295, 295, 296, 296, 297, 297, 316, 316, 325, 325, 336, 336, 339, 339, 341, 341, 354, 354, 360, 360, 382, 382, 385, 385, 393, 393, 395, 395, 409, 409, 422, 422, 430, 430, 440, 440, 472, 472, 481, 481, 482, 482, 519, 519, 532, 532, 545, 545, 565, 565, 573, 573, 573, 573, 583, 583, 596, 596, 641, 641, 643, 643, 644, 644, 654, 654, 807, 807, 824, 824, 896, 896, 896, 896], "q = (1/2, 0, 1/2)": [30, 30, 30, 30, 48, 48, 48, 48, 58, 58, 58, 58, 87, 87, 87, 87, 95, 95, 95, 95, 99, 99, 99, 99, 112, 112, 112, 112, 118, 118, 118, 118, 136, 136, 136, 136, 163, 163, 163, 163, 168, 168, 168, 168, 188, 188, 188, 188, 204, 204, 204, 204, 229, 229, 229, 229, 235, 235, 235, 235, 239, 239, 239, 239, 274, 274, 274, 274, 282, 282, 282, 282, 295, 295, 295, 295, 305, 305, 305, 305, 317, 317, 317, 317, 370, 370, 370, 370, 375, 375, 375, 375, 391, 391, 391, 391, 406, 406, 406, 406, 422, 422, 422, 422, 454, 454, 454, 454, 486, 486, 486, 486, 522, 522, 522, 522, 558, 558, 558, 558, 572, 572, 572, 572, 590, 590, 590, 590, 643, 643, 643, 643, 648, 648, 648, 648, 814, 814, 814, 814, 896, 896, 896, 896], "q = (1/2, 1/2, 1/2)": [45, 45, 45, 45, 48, 48, 48, 48, 80, 80, 80, 80, 83, 83, 83, 83, 98, 98, 98, 98, 98, 98, 98, 98, 135, 135, 135, 135, 135, 135, 135, 135, 153, 153, 153, 153, 153, 153, 153, 153, 182, 182, 182, 182, 183, 183, 183, 183, 200, 200, 200, 200, 200, 200, 200, 200, 235, 235, 235, 235, 237, 237, 237, 237, 264, 264, 264, 264, 264, 264, 264, 264, 306, 306, 306, 306, 309, 309, 309, 309, 345, 345, 345, 345, 346, 346, 346, 346, 392, 392, 392, 392, 393, 393, 393, 393, 412, 412, 412, 412, 412, 412, 412, 412, 468, 468, 468, 468, 469, 469, 469, 469, 541, 541, 541, 541, 542, 542, 542, 542, 613, 613, 613, 613, 618, 618, 618, 618, 634, 634, 634, 634, 634, 634, 634, 634, 859, 859, 859, 859, 860, 860, 860, 860], "q = (0, 1/2, 1/2)": [50, 50, 50, 50, 53, 53, 53, 53, 73, 73, 73, 73, 74, 74, 74, 74, 91, 91, 91, 91, 105, 105, 105, 105, 115, 115, 115, 115, 133, 133, 133, 133, 140, 140, 140, 140, 153, 153, 153, 153, 166, 166, 166, 166, 175, 175, 175, 175, 210, 210, 210, 210, 231, 231, 231, 231, 247, 247, 247, 247, 252, 252, 252, 252, 260, 260, 260, 260, 263, 263, 263, 263, 290, 290, 290, 290, 306, 306, 306, 306, 332, 332, 332, 332, 339, 339, 339, 339, 365, 365, 365, 365, 400, 400, 400, 400, 405, 405, 405, 405, 428, 428, 428, 428, 473, 473, 473, 473, 492, 492, 492, 492, 504, 504, 504, 504, 576, 576, 576, 576, 586, 586, 586, 586, 600, 600, 600, 600, 639, 639, 639, 639, 645, 645, 645, 645, 829, 829, 829, 829, 885, 885, 885, 885]}, "dispersion_cm-1": {"(ζ, 0, 0)": {"ζ = 0": [-89, -88, 0, 0, 0, 8, 11, 17, 42, 51, 53, 55, 57, 60, 63, 78, 80, "…", 858, 877, 877, 913, 914], "ζ = 1/4*": [-65, -65, 28, 29, 30, 32, 44, 51, 51, 61, 70, 71, 71, 72, 73, "…", 846, 849, 881, 882, 909, 909], "ζ = 1/2": [24, 24, 29, 29, 47, 47, 47, 47, 62, 62, 67, 67, 76, 76, 77, 77, 84, 84, 92, 92, 95, 95, 103, 103, 106, 106, 120, 120, 121, 121, 121, 121, "…", 654, 654, 807, 807, 824, 824, 895, 895, 896, 896]}, "(0, ζ, 0)": {"ζ = 0": [-89, -88, 0, 0, 0, 8, 11, 17, 37, 42, 51, 53, 55, 57, 60, 80, 80, 82, "…", 858, 877, 877, 913, 914], "ζ = 1/4*": [-71, -65, -24, 26, 29, 44, 44, 57, 58, 59, 61, 69, 73, 76, 79, "…", 864, 866, 869, 906, 907], "ζ = 1/2": [-34, -34, 32, 32, 36, 36, 42, 42, 75, 75, 76, 76, 80, 80, 88, 88, 98, 98, 99, 99, 109, 109, 112, 112, 114, 114, 115, 115, 127, 127, "…", 654, 654, 818, 818, 846, 846, 884, 884, 886, 886]}, "(0, 0, ζ)": {"ζ = 0": [-89, -88, 0, 0, 0, 8, 11, 17, 37, 42, 51, 53, 55, 57, 60, 78, 80, "…", 858, 877, 877, 913, 914], "ζ = 1/4*": [-87, -86, 14, 14, 21, 30, 33, 37, 41, 43, 51, 53, 61, 62, 65, "…", 857, 877, 877, 914, 914], "ζ = 1/2": [-84, -84, 17, 17, 35, 35, 46, 46, 51, 51, 58, 58, 68, 68, 69, 69, 69, 69, 84, 84, 88, 88, 95, 95, 104, 104, 112, 112, 113, 113, "…", 693, 693, 717, 717, 856, 856, 877, 877, 914, 914]}}, "density_of_states": {"bin_width_cm-1": 50, "percent_of_modes": [3, 11, 10, 9, 9, 9, 8, 7, 6, 5, 4, 6, 6, 2, 0, 1, 1, 3, 1], "percent_imaginary": 1.0}, "mean_frequency_cm-1": null, "zero_point_energy_meV_per_atom": null, "vibrational_entropy_J_per_K_mol_atoms": null, "isochoric_heat_capacity_J_per_K_mol_atoms": null}, "measured": ["Measured on LaTaO4 (P21/c): highest zone-centre phonon 832 cm⁻¹ (polycrystal, 97.5% dense, infrared reflectivity fit)."], "ground_state": {"method": "r²SCAN", "program": "our DFT code", "energy_above_hull_meV_per_atom": 19, "magnetic_order": "none"}, "notes_on_the_results": {"notes": ["There are imaginary modes at 3 of the 8 wavevectors that were calculated. The lowest calculated mode is 89i cm⁻¹ at Γ. It has 83% of its kinetic energy on O and 14% on La. O moves furthest. So the crystal would distort at 0 K, unless zero-point motion prevents it. Heat can make such a structure stable, which harmonic phonons can't show.", "The optical frequencies at Γ are without the shift of the longitudinal modes, which takes none above the highest.", "The sums over the modes don't count as values, since they need every mode to be real. With every imaginary mode, which is 1.0% of all, taken as a real one of the same size, the sums over the zone give a mean frequency of 329 cm⁻¹, a zero-point energy of 61.3 meV per atom, and at 298 K an entropy of 23.2 and a heat capacity of 19.6 J/(K·mol of atoms).", "The remaining notes are on the crystal's structure and ground state.", "The crystal's structure is within 0.1 Å of space group Pbcm.", "The crystal lies 19 meV per atom above another structure of this formula, a measured one (COD 1528966) in space group P2_1/c."]}, "run_times": {"this_property": ["Our DFT code, r²SCAN single point, 164 runs: from 25 s (48 atoms, 32 k-points) to 2.0 min (96 atoms, 16 k-points) on 16 vCPUs (AMD EPYC), summing to 3.4 h.", "Our DFT code, r²SCAN DFPT permittivity and Born charges with their ground state (48 atoms, 18 k-points, further k-points of its own for the field's response): 78 s on 16 vCPUs (AMD EPYC).", "phonopy, phonon spectrum and thermal properties from given force constants (48 atoms): 13 s on 4 vCPUs (AMD EPYC).", "phonopy, phonon density of states from given force constants (48 atoms): 4 s on 4 vCPUs (AMD EPYC).", "phonopy, phonon dispersion from given force constants (48 atoms): 2 s on 4 vCPUs (AMD EPYC).", "Together these used 55 vCPU-hours."]}}